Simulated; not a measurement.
{"formula": "TaCrPt2", "space_group": "P4/mmm", "property": "magnetocrystalline anisotropy and orbital moments", "method": {"name": "r²SCAN with spin–orbit coupling, in the projected form, by second variation, summed by tetrahedra", "program": "dft", "known_error": "On 20 ferromagnetic metals in our tests, given their measured structures and orders, it had the measured easy direction for 16 and the anisotropy constant within a factor of two for 10, but another order can reverse its sign. r²SCAN has no unique form for spins that can tilt. On 60 random magnets with small cells, in the DFT code but with smearing, older PAW data and coarser k-meshes, the spin–orbit part in its multicollinear form, which we trust less, differed from the projected form's by a median of 21%, and had the other sign for 6. In the projected form, second variation came within 10% of self-consistent runs for 56 of the 58 of those that had both."}, "notes": ["The anisotropy field is 2K/M, the magnetic hardness is √(K/μ₀M²), and the bound on the energy product is for a coercivity as large as that field.", "With so heavy an element, second variation can be a third off a self-consistent result.", "The anisotropy is for 0 K, and includes the dipolar energy. We haven't tested the orbital moments against measurements.", "The remaining notes are on the crystal's structure and ground state.", "r²SCAN puts the magnetic metals Cr, Fe and Co too low in energy beside many of their compounds, so one that has been made can seem unstable, most of all where that element is among its competing phases.", "r²SCAN can give a metal moments that are too large, or that the real one lacks, and can choose the wrong order."], "values": {"anisotropy_constant_MJ_per_m3": 1.6, "anisotropy_energy_meV_per_magnetic_atom": 0.6, "easy_axis": "c", "direction_is_clear_of_the_k_point_error": true, "anisotropy_field_T": 9.0, "magnetic_hardness_parameter": 3.16, "bound_on_the_energy_product_kJ_per_m3": 40, "spin_magnetisation_T": 0.45, "orbital_moments_μB": {"spins along c": {"Ta": -0.077, "Cr": -0.016, "Pt": 0.011}, "spins along a": {"Ta": -0.068, "Cr": 0.01, "Pt": 0.003}}}, "structure": {"cell": {"a": 3.912, "c": 3.957}, "sites": [["Ta", "1a", 0, 0, 0], ["Cr", "1c", 0.5, 0.5, 0], ["Pt", "2e", 0, 0.5, 0.5]], "relaxed_in": "r²SCAN", "starting_structure": "a calculated one from the Alexandria database"}, "ground_state": {"method": "r²SCAN", "program": "dft", "energy_above_hull_meV_per_atom": 89, "magnetic_order": "ferromagnetic"}, "notes_on_the_results": {"notes": ["Spin–orbit coupling is added to the collinear state by second variation. In r²SCAN the spin moments within atomic spheres are Ta −0.40, Cr 2.66, Pt 0.06 μB. The magnetic atoms are taken to be those of Cr.", "The easy axis is c. Spins at right angles to it, along a, cost 0.60 meV per magnetic atom more, so K = 1.60 MJ/m³, to within about 0.13 from the k-points and how they are summed.", "In meV per magnetic atom, the energy along a less that along c is made of +0.65 from spin–orbit coupling in second variation with smearing, −0.06 from removing the smearing and +0.02 from the dipolar fields between the atoms (without a sample's shape). Half the change in each element's spin–orbit energy is Ta +0.13, Cr −0.22, Pt +0.54. That splits what two elements cause together equally between them, and would add up to the first part if second order were exact.", "Orbital moments are means over a site's atoms, projected on orthogonalised (Löwdin) atomic orbitals, in second variation, and positive where parallel to the atom's spin.", "The dipolar part is summed over the spin density of the run without spin–orbit coupling. It leaves out each atom's field on itself, taking an atom to be all the points that lie nearest to it.", "In its projected form, r²SCAN sees the spin density only along the direction that is being tested, so a tilt of the spins away from that direction has no exchange field.", "The finest k-mesh has 18,522 points. The directions' energies are summed on it by tetrahedra, which have no smearing but converge more slowly with the k-mesh. The density, the spin and orbital moments and the elements' shares have a Gaussian smearing of 0.1 eV. The PAW data and the cutoff, of 627 eV, are the defaults of the DFT code."]}, "run_times": {"this_property": ["r²SCAN single point (4 atoms, 686 k-points, spin-polarised): 38 s on 4 vCPUs (Intel Xeon).", "NumPy and SciPy, dipolar sum over the spin density: 4 s on 4 vCPUs (Intel Xeon).", "r²SCAN single point with force-theorem magnetic anisotropy, continued from the converged state, 2 runs (4 atoms, 686 k-points, spin-polarised): 5.3 min (5,488-point k-mesh for the non-self-consistent bands) and 11 min (18,522-point k-mesh for the non-self-consistent bands) on 4 vCPUs (Intel Xeon).", "Together these used 66 vCPU-minutes."]}}